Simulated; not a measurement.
{"step": "H2O* → OH* + H*", "covered_by": "Si*, 24 in the cell, or 15.3 a nm²", "face": "IrSi(011)", "about": "Part of a network of reactions for the thermal atomic layer deposition of IrSi on itself. The slab was cut from the crystal at rev-vdW-DF2's lattice (a = 5.556, b = 3.295, c = 6.265 Å), and is 7.4 Å thick, with its lowest 50% of atoms held and Si outermost. In rev-vdW-DF2 it had the lowest surface energy, by only 1 to 3%, of 38 endings of 9 low-index faces that aren't polar, each in its smallest cell, at chemical potentials midway between those of the film's equilibria with its two neighbouring solids. In rev-vdW-DF2's tests of this slab with Cl, CO and an adatom, a finer k-mesh than the energies' moved an energy of adsorption by up to 0.03 eV (1.6%), and more held layers by 0.07 eV (4.1%), where the percentages are of those energies' mean size.", "method": "Plane-wave PAW DFT in our DFT code. rev-vdW-DF2 made the structures and vibrations, from starts that learned potentials proposed, and r²SCAN+rVV10, optB88-vdW and RPBE are single points on those structures. optB88-vdW is close kin to rev-vdW-DF2, so their agreement shows little. RPBE has no dispersion, so it binds large fragments too weakly, to the slab and to each other. A star marks what is adsorbed. Energies are electronic, with no zero-point energy unless they say so. PET-MAD ran with D3 dispersion. The slab is Ir48Si48, with its lowest 48 atoms held, in a cell of 1.57 nm² by 25 Å, with a dipole correction. Its k-mesh is 2×2 shifted for structures and 2×2 shifted for energies, which are extrapolated from a Gaussian smearing of 0.2 eV. Each energy had a search for lower electronic states. rev-vdW-DF2's also tested for a magnet, and the other methods have spin only where it found one. In a bond or a structure the slab's atoms are marked (s) and the layer's (l), and z is from the slab's highest atom under the layer alone. Atoms count as bonded within 1.22 times the sum of their covalent radii plus 0.1 Å, and hollows of different stacking aren't told apart. Wavenumbers are with the slab held still, so by the reduced mass the stretch of a bond to one of its atoms is too low, by up to about half where that atom is much the lighter. The layer is held still too, so the stretch of a heavy atom's bond to one of its light atoms can be several times too low. The layer serves as the surface. Its atoms stay near their places in the lowest arrangement found in which all touch the slab, and none of the slab's moves by over about 1.8 Å. Each energy is taken against that layer alone. Whatever the equation names is added to the whole layer. Whether such a layer would form, or last at a process's temperature, isn't tested here. Each reactant and product is at its lowest found, in a cell of its own with the whole layer.", "the_layer_alone_in_rev-vdW-DF2": {"copies_by_their_bonds": {"Si to 2 Ir and 1 Si": 7, "Si to 1 Si": 7, "Si to 1 Ir and 1 Si": 6, "Si to 1 Ir and 2 Si": 3, "Si to 2 Ir": 1}, "contacts_of_bonding_length_between_copies": {"Si–Si": 36}}, "search": "The learned potential PET-MAD began 18 scans and 40 guesses with the bonds half made, and refined the lowest. DFT tried 3 of its lowest paths, and a lower one may exist. Moves between sites are taken to be faster than the step.", "known_errors": ["Against 15 barriers of small molecules on Ru, Rh, Ir and NiAl, derived from measurements (three are those of functionals that match molecular beams, one of them RPBE), the mean absolute error was 0.41 eV (46% of the mean size) in rev-vdW-DF2, 0.50 (55%) in r²SCAN+rVV10, 0.35 (39%) in optB88-vdW and 0.16 (18%) in RPBE. On average rev-vdW-DF2 put the 7 from the gas 0.56 eV (77%) too low, the 5 splittings on the surface 0.29 eV (31%) too low and the 3 recombinations 0.28 eV (22%) too high. In rev-vdW-DF2, 29 differences between them of over 0.2 eV (0.87 on average) were 58% off, and 86% had the right sign. So rev-vdW-DF2 missed our pass mark (0.2 eV and 25%, with differences under 50% off and 85% right in sign). RPBE met it. Trends between faces are barely tested. No measured case had a halogen, a precursor or a large ligand, or was on Mo or a silicide.", "That check is of clean faces. Among spectators only two values were checked, water's binding among O on Ru and CO's barrier to burning among O on Rh (with 0.44 of a layer, against the measured 0.5), and the mean absolute error was 0.18 eV (20% of the mean size) in rev-vdW-DF2, 0.33 (37%) in r²SCAN+rVV10, 0.18 (21%) in optB88-vdW and 0.27 (30%) in RPBE. These are too few for a pass.", "A lower arrangement may exist. A fragment that is no step's reactant has seldom had such a start.", "Of 161 random states and tops on covered faces, a search twice as long from another seed found one lower by over 0.1 eV for 29 (18%), by 1.12 eV at most, and only a higher one for 25. It found one for 1 of the 2 that had none.", "In 14 random cases with no spin in the narrower cells, VASP's r²SCAN+rVV10 gave the saddles' heights over their two ends within 0.008 eV of this program's on average (1.0% of their mean size), and 0.04 eV at worst."], "outcome": "The top is a saddle that was converged on DFT's forces, with a negative curvature along its mode. DFT relaxations from its two sides gave the structures before and after it. Those could stop at 0.05 eV/Å, so either may be a shelf and no true minimum.", "top_above_the_reactants_eV": {"covered": {"rev-vdW-DF2": 0.17, "r²SCAN+rVV10": 0.1, "optB88-vdW": 0.25, "RPBE": 0.21, "range": "0.15 eV, 82% of their mean size (0.15 eV without RPBE)"}, "clean": {"rev-vdW-DF2": 0.21, "r²SCAN+rVV10": 0.21, "optB88-vdW": 0.25, "RPBE": 0.28}}, "top_above_the_free_molecule_eV": {"covered": {"rev-vdW-DF2": -0.24, "r²SCAN+rVV10": -0.46, "optB88-vdW": -0.22, "RPBE": 0.11, "range": "0.57 eV, 221% of their mean size (0.24 eV without RPBE)", "signs": "differ, but only by RPBE's"}, "clean": {"rev-vdW-DF2": -0.51, "r²SCAN+rVV10": -0.71, "optB88-vdW": -0.43, "RPBE": -0.05}}, "top_above_the_products_eV": {"covered": {"rev-vdW-DF2": 1.97, "r²SCAN+rVV10": 2.09, "optB88-vdW": 2.18, "RPBE": 1.94, "range": "0.24 eV, 12% of their mean size (0.21 eV without RPBE)"}, "clean": {"rev-vdW-DF2": 1.1, "r²SCAN+rVV10": 1.25, "optB88-vdW": 1.16, "RPBE": 1.15}}, "reaction_energy_eV": {"covered": {"rev-vdW-DF2": -1.8, "r²SCAN+rVV10": -1.99, "optB88-vdW": -1.93, "RPBE": -1.73, "range": "0.26 eV, 14% of their mean size (0.19 eV without RPBE)", "signs": "agree"}, "clean": {"rev-vdW-DF2": -0.89, "r²SCAN+rVV10": -1.04, "optB88-vdW": -0.91, "RPBE": -0.87}}, "rise_of_the_top_from_the_clean_face_eV": {"rev-vdW-DF2": 0.27, "r²SCAN+rVV10": 0.25, "optB88-vdW": 0.21, "RPBE": 0.16, "range": "0.11 eV, 49% of their mean size (0.06 eV without RPBE)", "signs": "agree"}, "rates": {"about": "By transition-state theory, at kT/h over the highest in free energy of the top and the two sides, with no tunnelling, diffusion or count of equivalent paths. Where two fragments meet, a constant is per site, and is to be multiplied by both coverages. The adsorbate's atoms vibrate harmonically on a rigid slab, with imaginary modes and those under 50 cm⁻¹ raised to that, which understates the entropy of what is loosely bound. They leave out the layer's own vibrations and the entropy of its arrangements.", "°C": [200, 300, 400], "forward": {"rev-vdW-DF2_zero_point_change_to_the_top_eV": -0.14, "rev-vdW-DF2_prefactor_over_the_top_at_300_°C_per_s": "1.9e+12", "log10_rate_constant_per_s": {"rev-vdW-DF2": [12.0, 12.0, 12.1], "r²SCAN+rVV10": [12.7, 12.6, 12.6], "optB88-vdW": [11.1, 11.3, 11.5], "RPBE": [11.6, 11.7, 11.8], "range": [1.6, 1.3, 1.1], "range_without_RPBE": [1.6, 1.3, 1.1]}}, "backward": {"rev-vdW-DF2_zero_point_change_to_the_top_eV": -0.05, "rev-vdW-DF2_prefactor_over_the_top_at_300_°C_per_s": "3.4e+12", "log10_rate_constant_per_s": {"rev-vdW-DF2": [-7.9, -4.3, -1.8], "r²SCAN+rVV10": [-9.2, -5.4, -2.7], "optB88-vdW": [-10.1, -6.1, -3.3], "RPBE": [-7.6, -4.0, -1.6], "range": [2.5, 2.1, 1.7], "range_without_RPBE": [2.2, 1.8, 1.5]}}, "from_the_gas": {"about": "Of an ideal gas that is trapped at every collision, and then either leaves or takes this step, on 15 sites a nm².", "collisions_per_site_and_s_at_10_Pa": [19000.0, 17000.0, 16000.0], "log10_chance_per_collision": {"rev-vdW-DF2": [-0.2, -0.5, -0.7], "r²SCAN+rVV10": [0.0, 0.0, 0.0], "optB88-vdW": [-0.3, -0.6, -0.9], "RPBE": [-3.5, -3.4, -3.3], "range": [3.5, 3.4, 3.3], "range_without_RPBE": [0.3, 0.6, 0.9]}}}, "in_rev-vdW-DF2": {"apart": {"H2O*": "O to 1 Si", "H*": "H to 1 Si", "OH*": "O to 1 Si"}, "along_the_path": {"before": {"eV_against_the_top_on_the_structures_mesh": -0.18, "parting_O1–H2_Å": 1.0, "bonded": "O to 1 Si"}, "top": {"eV_against_the_top_on_the_structures_mesh": 0.0, "parting_O1–H2_Å": 1.24, "bonded": "O to 1 Si; H to 1 Si"}, "after": {"eV_against_the_top_on_the_structures_mesh": -1.26, "parting_O1–H2_Å": 3.37, "bonded": "O to 1 Si; H to 1 Si"}}, "at_the_top": {"bonds_to_the_slab_Å": {"O1–Si(l)": [1.81], "H2–Si(l)": [1.84]}, "own_bonds_Å": {"O1–H2": 1.24, "O1–H3": 0.98}, "bader_charge_e": -0.4, "bader_charges_e": {"O1": -1.26, "H2": 0.28, "H3": 0.58}, "work_function_eV": {"the_layer_alone": 4.74, "with_it": 4.42}, "wavenumbers_cm-1": "1069i 106 301 409 504 739 985 1239 3568", "structure_Å": "O1 0.00 0.00 3.65; H2 -0.52 -1.12 3.53; H3 -0.69 0.66 3.86; Si(l) 0.80 0.18 2.03; Si(l) -0.98 -2.54 2.46"}}, "doubts": ["Some of these results are doubtful; see the notes after them."], "notes_on_the_results": {"doubts": ["H2O* moves an atom of the slab or the layer by 0.92 Å, so it doesn't simply lie on the face as that was cut.", "H* moves an atom of the slab or the layer by 1.38 Å, so it doesn't simply lie on the face as that was cut.", "The layer itself may not last. In rev-vdW-DF2 a structure of it in which a copy rose out of contact with the slab lay 0.23 eV lower, and was set aside."]}, "run_times": ["a search for a fragment's layers with the learned potential PET-MAD (132 atoms): 5,184 s on 16 vCPUs (AMD EPYC).", "anneals by molecular dynamics, and relaxations with a learned potential, and not DFT (120 atoms): 86 s on one shared H100.", "relaxations with a learned potential, and not DFT (120 atoms): 2 s on one shared H100.", "rev-vdW-DF2 relaxation of a slab in our DFT code, 5 runs (120 atoms): 141 to 278 s each on 16 vCPUs (AMD EPYC, Intel Xeon).", "rev-vdW-DF2 single point on a slab in our DFT code, with a search for lower electronic states, 4 runs (120 to 123 atoms): 84 to 558 s each on 16 vCPUs (AMD EPYC, Intel Xeon).", "a search for a fragment's poses with the learned potential PET-MAD (123 atoms): 358 s on 16 vCPUs (AMD EPYC).", "a search for a step's saddles with the learned potential PET-MAD (123 atoms): 1,541 s on 16 vCPUs (Intel Xeon).", "rev-vdW-DF2 search for a saddle and its ends in our DFT code, with the learned potential PET-MAD choosing the steps (123 atoms): 1,015 s on 16 vCPUs (AMD EPYC).", "r²SCAN+rVV10 single point on a slab in our DFT code, with a search for lower electronic states, 2 runs (120 to 123 atoms): 190 to 218 s each on 16 vCPUs (AMD EPYC, Intel Xeon).", "optB88-vdW single point on a slab in our DFT code, with a search for lower electronic states, 2 runs (120 to 123 atoms): 53 to 63 s each on 16 vCPUs (Intel Xeon).", "RPBE single point on a slab in our DFT code, with a search for lower electronic states, 2 runs (120 to 123 atoms): 41 to 92 s each on 16 vCPUs (Intel Xeon).", "rev-vdW-DF2 force constants of an adsorbate by finite differences in our DFT code (123 atoms): 707 s on 16 vCPUs (Intel Xeon)."]}